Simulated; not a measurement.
{"formula": "Cr0.5Zr0.5B2", "space_group": "P6/mmm", "property": "random alloy", "of": {"alloy": "Cr1-xZrxB2", "x": 0.5}, "method": {"name": "r²SCAN on a special quasirandom cell of 60 atoms, at 0 K and without the entropy of mixing", "program": "The DFT code, and icet 4.0 for the arrangement", "known_error": "We have no test on such alloys, and in our tests on eight alloys of two metals, the mixing energy missed the measured or fitted one by 17 meV per atom on average, and by 48 in Cu–Au."}, "notes": ["In our tests on metals, r²SCAN made strong magnets' moments 14% too large on average, and gave moments to many that have no magnetic order, which can also shift a mixing energy.", "The distances are means over each shared site's 12 nearest atoms.", "r²SCAN puts the magnetic metals Cr, Fe and Co too low in energy beside many of their compounds, so one that has been made can seem unstable, most of all where that element is among its competing phases. In our tests, the formation energies of CoSb, Co₂P, Zr₂Co, HfCo₂, FeGe, FeSi and Cr₃Si lay about 0.1 to 0.2 eV per atom above measured ones, but those of Pt's alloys with Cr or Fe (CrPt₃, FePt, FePt₃ and Fe₃Pt) lay about as far below."], "structure": {"cell": {"a": 3.077, "c": 3.378}, "sites": [[{"Cr": 0.5, "Zr": 0.5}, "1a", 0, 0, 0], ["B", "2d", "1/3", "2/3", 0.5]], "relaxed_in": "r²SCAN", "starting_structure": "one between the relaxed CrB2 and ZrB2, both begun in the structure of CrB2, which is a measured one from the Crystallography Open Database"}, "values": {"mixing_energy_meV_per_atom": 102.8, "interaction_parameter_eV_per_shared_site": 1.234, "formation_energy_eV_per_atom": -0.604, "net_spin_moment_μB_per_atom": null, "mean_sizes_of_spin_moments_in_atomic_spheres_μB": {"Cr": 2.25}, "density_g_per_cm3": 5.59, "volume_Å3_per_atom": 9.23, "volume_above_vegards_law_percent": 2.6, "mean_nearest_neighbour_distances_Å": {"Cr–B": 2.43, "Zr–B": 2.48}}, "ground_state": {"method": "r²SCAN", "program": "dft", "energy_above_hull_meV_per_atom": 115}, "notes_on_the_results": {"notes": ["Among measured and predicted phases the hull is of ZrCrB4 (Pbam), and lies 12 meV per atom below the end members in this structure, from which the mixing energy is taken.", "The mixing energy takes the end members on the cell's own k-points, and would be 102.8 meV per atom with them on their usual meshes. In our tests on small cells of metals, the k-points left errors of up to 4 meV per atom in the mixing energy.", "The cell's spins were started in the antiferromagnetic order that was found for CrB2. No other start was tried, so a lower state may exist, and a real alloy's spins may be disordered. The mixing energy is taken from each end member's own lowest state, which for ZrB2 has no moments.", "The cell's net moment of 0.06 μB per atom doesn't count as a value, since it depends on how this one arrangement shares the atoms between the two directions of spin.", "The structure is the supercell's average, in CrB2's symmetry, and the atoms lie up to 0.11 Å from its sites. A learned potential took the relaxation's first steps, and DFT finished it.", "The formation energy is relative to antiferromagnetic bcc Cr, ω-Zr (lower in r²SCAN than its usual form) and α-rhombohedral B.", "The crystal lies 115 meV per atom above another structure of this formula, one from OQMD in space group Pbam. That structure has a formation energy of −0.719 eV per atom and 9.0 Å³ per atom, and is listed with 24 atoms in its primitive cell. On its own mesh of k-points, that structure's gap is zero in r²SCAN."]}, "run_times": {"this_property": ["r²SCAN single point, 20 runs: from 3 s (3 atoms, 8×8×8 k-mesh, spin-polarised) to 13 s (6 atoms, 1,848 k-points, spin-polarised) on 4 vCPUs (AMD EPYC), summing to 2.3 min.", "r²SCAN single point, 3 runs (12 atoms, spin-polarised, light settings): from 5 s to 6 s (both of those: 768 k-points) on 16 vCPUs (AMD EPYC), summing to 17 s.", "r²SCAN relaxation (3 atoms, 1,911 k-points, spin-polarised, 7 steps): 7 s on 4 vCPUs (AMD EPYC).", "r²SCAN relaxation, 3 runs (spin-polarised): from 6 s (6 atoms, 792 k-points, 7 steps) to 8 s (3 atoms, 22×22×22 k-mesh, 6 steps) on 16 vCPUs (AMD EPYC), summing to 21 s.", "r²SCAN single point with band energies (6 atoms, 1,848 k-points, bands at 670 k-points, spin-polarised): 8 s on 16 vCPUs (Intel Xeon).", "The learned potential PET-MAD, first guess at the structure, which DFT may not use (3 atoms): 21 s on 4 vCPUs (Intel Xeon).", "r²SCAN single point, 5 runs (3 atoms): from 3 s (7×7×7 k-mesh, spin-polarised) to 31 s (3,600 k-points) on 4 vCPUs, summing to 46 s.", "r²SCAN single point, 2 runs (spin-polarised): 19 s (6 atoms, 1,800 k-points) and 3.2 min (60 atoms, 180 k-points) on 16 vCPUs (AMD EPYC).", "r²SCAN relaxation, 2 runs (3 atoms, 5 steps): 6 s (1,584 k-points) and 14 s (8,379 k-points) on 4 vCPUs (Intel Xeon).", "r²SCAN relaxation (60 atoms, 80 k-points, spin-polarised, 5 steps): 2.9 min on 16 vCPUs (AMD EPYC).", "r²SCAN single point with band energies (3 atoms, 1,584 k-points, bands at 500 k-points): 7 s on 4 vCPUs (AMD EPYC).", "The learned potential PET-OMat, relaxations of the shaken end members, with the choice of their supercell (60 atoms): 16 s on 4 vCPUs (Intel Xeon).", "icet and the learned potential PET-OMat, search for a special quasirandom structure, and its relaxation to start DFT from (60 atoms): 26 s on 4 vCPUs (AMD EPYC).", "Together these used 2.2 vCPU-hours.", "Its runs, timed or not, include those on its pure end members."]}}